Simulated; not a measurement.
{"formula": "AgF2", "space_group": "Cmce", "property": "relaxed structure and formation energy", "method": {"name": "r²SCAN", "program": "dft", "known_error": "On oxides and halides in our tests, it missed measured formation enthalpies by 0.07 eV per atom and volumes by 1% on average."}, "notes": ["The hull is built from a list of measured and predicted phases of these elements, in the same method. Most of those were relaxed by a learned potential and then loosely by DFT, which in a few left the potential's cell as it was.", "In our tests the cohesive energies of 22 transition metals missed by 0.4 eV per atom on average, and a compound carries its elements' errors in proportion.", "The formation energy is relative to fcc Ag and F₂ molecules.", "r²SCAN can choose the wrong magnetic order, or give one to a crystal that really has none."], "caution": "Some of these results are doubtful; see the notes after them.", "values": {"formation_energy_eV_per_atom": -1.326, "energy_above_hull_meV_per_atom": 0, "cohesive_energy_eV_per_atom": 2.87, "band_gap_eV": 0.8, "gap_is_direct": false, "least_direct_gap_eV": 0.97, "density_g_per_cm3": 5.79, "volume_Å3_per_atom": 13.95, "magnetic_order": "antiferromagnetic", "kind_of_order_is_decided_in_this_method": true, "net_moment_μB_per_formula_unit": 0.0, "dimensions_of_bonding": 3, "is_polar": false, "nearest_neighbours_Å": {"Ag–F": 2.09}, "neighbours": {"Ag": "8 F (4 at 2.09 and 4 at 2.78 Å)", "F": "4 Ag (2 at 2.09 and 2 at 2.78 Å, the nearest two 133° apart)"}, "shortest_distances_of_other_pairs_Å": {"Ag–Ag": 3.83}, "lowest_mixture_of_other_formulas": [{"formula": "Ag3F5", "space_group": "C2/m", "share_of_atoms": 0.533, "formation_energy_eV_per_atom": -1.273, "structure_is_from": "Alexandria"}, {"formula": "Ag2F5", "space_group": "P-1", "share_of_atoms": 0.467, "formation_energy_eV_per_atom": -1.251, "structure_is_from": "the Materials Project"}], "energy_above_that_mixture_meV_per_atom": -63}, "measured": ["Measured on AgF2 (alpha-AgF2, Pbca): band gap 2.2 eV (ceramic, spectroscopic ellipsometry).", "Measured on AgF2 (orthorhombic, Pbca): density 5.942 g/cm³.", "Measured on AgF2 (Pbca): density 5.942 g/cm³ (293 K).", "Measured on AgF2 (Pbca): formation enthalpy -360 kJ/mol, or -1.244 eV/atom (298 K).", "Measured on AgF2 (Pbca): formation enthalpy -354 kJ/mol (298.15 K).", "Measured on AgF2 (Pbca): formation enthalpy -365.44 kJ/mol.", "Measured on AgF2 (Pbca): volume 13.80 Å³/atom (diffraction).", "Measured on AgF2 (Pbca): volume 13.59 Å³/atom (diffraction)."], "structure": {"cell": {"a": 5.653, "b": 5.722, "c": 5.173}, "sites": [["Ag", "4a", 0, 0, 0], ["F", "8e", 0.25, 0.1473, 0.25]], "relaxed_in": "r²SCAN", "before_relaxation": {"source": "a calculated one from the Materials Project", "space_group": "P2_1/c", "cell": {"a": 3.681, "b": 5.189, "c": 5.815, "beta": 127.38}, "sites": [["Ag", "2a", 0, 0, 0], ["F", "4e", 0.2339, 0.2066, 0.8027]]}}, "notes_on_the_results": {"notes": ["DFT reaches this structure both by itself and after a learned potential has taken the relaxation's first steps. No distortion of lower symmetry was looked for, except any that an order of spins or orbitals brings, so the crystal may be unstable against one.", "The crystal's relaxation began in space group P2_1/c with 6 atoms in the primitive cell, and ended within 0.03 Å of the higher symmetry of space group Cmce.", "The strongest bonds, judged by their lengths, form layers, but the longer bonds between those, of which the shortest is Ag–F at 2.78 Å, add up to enough for the network to count as three-dimensional. They wouldn't if all were about 0.1 Å longer, so calling it three-dimensional says little about how firmly the layers hold.", "Another structure of this formula, a measured one (COD 1509321) in space group Pbca, lies 2 meV per atom below the crystal, which counts as a tie, and has nearly the same volume.", "The band gap is indirect, from the zone-boundary point k = (0.5, 0.5, 0.5) to a point near k = (0.51, 0.16, 0.06). The least direct gap lies at a point near k = (0.56, 0.34, 0.41). Here k is in the reciprocal axes of the conventional cell.", "Without a U, the gap in r²SCAN of a compound with moments on an open d shell can be several times too narrow."]}, "run_times": {"relaxation_and_ground_state": ["r²SCAN single point, 12 runs (6 atoms): from 7 s (320 k-points, light settings) to 3.9 min (336 k-points, spin-polarised, light settings) on 4 vCPUs, summing to 12 min.", "r²SCAN single point, 12 runs (spin-polarised, light settings): from 11 s (12 atoms, 180 k-points) to 2.7 min (12 atoms, 175 k-points) on 16 vCPUs, summing to 6.4 min.", "r²SCAN relaxation, 10 runs: from 20 s (6 atoms, 420 k-points, 4 steps) to 6.0 min (6 atoms, 400 k-points, spin-polarised, 23 steps) on 16 vCPUs, summing to 21 min.", "r²SCAN relaxation, unconverged (6 atoms, 450 k-points, 30 steps): 2.3 min on 16 vCPUs (AMD EPYC).", "r²SCAN single point with band energies, 3 runs (6 atoms, 450 k-points, spin-polarised): from 26 s (bands at 68 k-points) to 46 s (bands at 750 k-points) on 16 vCPUs, summing to 99 s.", "Together these used 9.2 vCPU-hours."]}}